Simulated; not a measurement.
{"formula": "MgSnSb", "space_group": "Cm", "property": "band gap", "method": {"name": "HSE06, without phonons or spin–orbit coupling, but for the values that name the coupling", "program": "dft", "known_error": "In our tests HSE06 closed several narrow gaps, of up to 0.3 eV, and an optical one of 0.75 eV. A zero can also be false where the real crystal has a lower symmetry."}, "caution": "The crystal's structure or ground state is in some doubt; see the notes after the results.", "values": {"band_gap_eV": 0.0, "band_gap_with_spin_orbit_eV": 0.0}, "structure": {"cell": {"a": 8.033, "b": 4.873, "c": 9.88, "beta": 98.04}, "sites": [["Mg", "2a", 0, 0, 0], ["Mg", "2a", 0.4587, 0, 0.7641], ["Sn", "2a", 0.4612, 0, 0.3377], ["Sn", "2a", 0.8148, 0, 0.4288], ["Sb", "2a", 0.3523, 0, 0.0537], ["Sb", "2a", 0.7936, 0, 0.7127]], "relaxed_in": "r²SCAN+rVV10", "starting_structure": "a calculated one from the Alexandria database"}, "ground_state": {"method": "r²SCAN+rVV10", "program": "dft", "energy_above_hull_meV_per_atom": 77, "band_gap_eV": 0.0, "band_gap_with_spin_orbit_eV": 0.0, "magnetic_order": "none"}, "notes_on_the_results": {"notes": ["The valence and conduction bands overlap, by at least 0.13 eV.", "When HSE06 is made self-consistent with spin–orbit coupling, any gap is still under 0.05 eV.", "The remaining notes are on the crystal's structure and ground state.", "The crystal's relaxation began in space group P1 with 6 atoms in the primitive cell, and ended within 0.03 Å of the higher symmetry of space group Cm.", "The ground state's bands, in r²SCAN+rVV10, touch or overlap only slightly, and that functional can close a real gap."]}, "run_times": {"this_property": ["HSE06 single point with band energies (6 atoms, 96 k-points, bands at 4 k-points): 27 s on 16 vCPUs (AMD EPYC).", "HSE06+SOC single point with band energies (6 atoms, 96 k-points, bands at 2 k-points): 5.5 min on 16 vCPUs (AMD EPYC).", "Together these used 95 vCPU-minutes."]}}